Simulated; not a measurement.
{"formula": "CaIr2Al9", "space_group": "P6/mmm", "property": "Mössbauer parameters", "of": {"nucleus": "193Ir"}, "method": {"name": "r²SCAN", "program": "dft", "known_error": "These runs use's own PAW data, which differ from the ground state's."}, "notes": ["Spin–orbit coupling is left out, which can move the gradients at and beside Ir. In our tests it moved some heavy elements' by next to nothing, and Bi's in Bi₂Se₃ by over half."], "values": {"sites": {"Ir": {"isomer_shift_mm_per_s": 1.06, "quadrupole_splitting_mm_per_s": -0.67, "Vzz_1e21_V_per_m2": -4.33, "asymmetry": 0, "Vzz_axis": "along c"}}}, "structure": {"cell": {"a": 8.121, "c": 3.936}, "sites": [["Ca", "1a", 0, 0, 0], ["Ir", "2c", "1/3", "2/3", 0], ["Al", "3f", 0.5, 0, 0], ["Al", "6m", 0.2093, 0.4186, 0.5]], "relaxed_in": "r²SCAN", "starting_structure": "a calculated one from the Alexandria database"}, "ground_state": {"method": "r²SCAN", "program": "dft", "energy_above_hull_meV_per_atom": 62, "magnetic_order": "none"}, "notes_on_the_results": {"notes": ["The parameters are for atoms at rest. Velocities are for the γ ray of 73 keV. The splitting has the sign of eQVzz, for the ground level's tabulated quadrupole moment Q of +751 mb (Stone, IAEA, INDC(NDS)-0833, 2021).", "At Ir, a coarser mesh of k-points changes the quadrupole splitting by 0.07 mm/s.", "By Löwdin's projections in the DFT code, Ir's d orbitals hold 8.24 electrons, and dxy + dx²−y² − (dxz + dyz)/2 − dz² is −0.07, with z along the axis of Vzz. These counts move charge from anions to cations, so they compare only between sites with like neighbours, and to about 0.03 electron. A positive imbalance makes Vzz more positive, but uneven p orbitals, which aren't counted, often outweigh it.", "The isomer shift is against Ir metal, from the density at the nucleus by a straight line that is fitted to the measured shifts of 7 sites. So few sites make the known error itself unsure, and five of them are complex ions, which we calculated in salts of our own choice."]}, "run_times": {"this_property": ["r²SCAN single point with electric field gradients (12 atoms, 1,024 k-points): 19 s on 4 vCPUs (Intel Xeon).", "r²SCAN single point with electric field gradients on a coarser k-mesh as a check (12 atoms, 468 k-points): 26 s on 4 vCPUs (Intel Xeon).", "r²SCAN single point (12 atoms, 468 k-points): 19 s on 4 vCPUs (Intel Xeon).", "Together these used 4.3 vCPU-minutes."]}}